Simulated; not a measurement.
{"material": "Fm-3m Al(111) on C2/m CoGe(100)", "family": "joints between two conductors", "design": {"substrate": "CoGe", "film": "Al", "fit": 1}, "method": "One abrupt interface between two stoichiometric slabs in vacuum, at 0 K, with the film strained to the substrate. Indices are on the axes of each space group's standard setting. Each crystal was relaxed beforehand in r²SCAN+rVV10 in VASP. The learned potential PET-MAD ranked its faces and endings, and with D3 chose the arrangement, and but for magnetic metals and some other magnets set the film's thinning and inner displacements and each slab's far face, which DFT holds as they are. r²SCAN+rVV10 in our DFT code (PAW, 480 eV, dipole correction) relaxed up to 6 Å on each side of the interface, and the same atoms of each slab alone, for up to three pairs of endings. The values are those of the pair with the highest work of separation less the cost of its two cuts, which is the potential's less what the bare slabs gain in DFT.", "check_against_measurements": {"summary": "The works were compared with published values for 30 pairs. The 6 pairs of solid elements, whose values rest on estimated surface energies, were 0.27 J/m² off (root mean square), but the 24 of a metal on a carbide, nitride or boride, mostly measured as liquid drops and then raised by 28% (the median by which the solid metals' calculated surface energies exceed their liquids' measured surface tensions), were 1.3 J/m² too high on average, and their differences hardly beat predicting none (1.15 against 1.26 J/m²). The work functions of 41 faces, nearly all of elements, were 0.31 eV off, and 0.11 eV too low on average. Works between other compounds, and the distance, are unchecked. About a fifth of the library was added after this comparison: most of its magnets, ordered alloys and semimetals, every crystal of over 24 atoms, and those with Pr, Nd or a noble gas.", "properties": {"work of separation": {"bar": "missed, with an error in a change of 1.18 J/m², against a bar of 0.45 and 1.44 for predicting no change", "least_change_taken_as_resolved": "1.45 J/m²"}, "contact potential": {"bar": "missed, with an error in a change of 0.41 eV, against a bar of 0.30 and 0.82 for predicting no change", "least_change_taken_as_resolved": "0.45 eV"}}}, "warnings": ["Nothing tests how far the two crystals would react in time, or whether this interface could be grown. Other faces, endings or oxygen contents can give very different values."], "substrate": {"formula": "CoGe", "space_group": "C2/m", "lattice_lengths_A": [11.555, 3.704, 4.861], "face": "(100)", "cells_in_the_ending": 1, "outer_planes_before_relaxing": "CoGe, CoGe at 1.4 Å, Ge at 2.8 Å", "on_the_relaxed_bare_face": "each element's outermost atom lies at a depth of 0.0 Å for Ge and 0.4 Å for Co", "bare_work_function_eV": 4.74}, "film": {"formula": "Al", "space_group": "Fm-3m", "lattice_lengths_A": [3.978, 3.978, 3.978], "face": "(111)", "cells_in_the_ending": 1, "outer_planes_before_relaxing": "Al, Al at 2.3 Å", "note": "The lattice lengths are the unstrained crystal's, and the bare levels the strained film's.", "bare_work_function_eV": 4.08}, "fit": "8 cells of Al(111) on 3 of CoGe(100), with [1-21] along [001], in 54.0 Å² and 120 atoms; the film is strained by −0.2% and −1.2% in the plane and +0.8% along its normal", "values": {"work_of_separation_J_per_m2": 2.73, "shortest_distance_across_A": 2.43, "contact_potential_eV": -0.67}, "standard_errors": {}, "definitions": {"work_of_separation_J_per_m2": "The energy to part the interface into two relaxed slabs, with the film still strained.", "shortest_distance_across_A": "The shortest distance between an atom of the substrate and one of the film.", "contact_potential_eV": "The film's work function less the substrate's, on the bare faces that join."}, "search": ["the learned potential PET-MAD, with D3's dispersion, relaxed 32 placings of 2 pairs of endings, and has a work of separation of 2.99 J/m² for this one", "CoGe ends, before relaxing and in one cell of its face, in CoGe, CoGe at 1.4 Å, Ge at 2.8 Å"], "other_endings": ["in the same DFT with CoGe ending in Ge, Co₂ at 0.8 Å, Ge at 1.6 Å, CoGe at 3.0 Å, which ranks 0.28 J/m² behind: contact potential −0.59 eV and work of separation 2.45 J/m², with a bare work function of 4.67 eV for CoGe and Al–Co nearest across (its joined cell's furthest atom, of Al, moved 0.78 Å)"], "bonding": "shortest distance across 2.43 Å (Al–Co, the film's atom first); contacts within 1.17 times their covalent radii and 0.7 Å of both atoms' shortest: Al–Co 24.1 per nm² at 2.43–2.65 Å, Al–Ge 13.0 per nm² at 2.58–2.71 Å", "structure": {"cell_A": [[0.0, 4.861, 0.0], [-11.112, 0.0, 0.0], [0.0, 0.0, 43.2]], "symbols": "Ge Co Co Ge Ge Co Co Ge Ge Co Co Ge Ge Co Co Ge Ge Co Co Ge Ge Co Co Ge Ge Co Co Ge Ge Co Co Ge Ge Co Co Ge Ge Co Co Ge Ge Co Co Ge Ge Co Co Ge Ge Co Co Ge Ge Co Co Ge Ge Co Co Ge Ge Co Co Ge Ge Co Co Ge Ge Co Co Ge Al Al Al Al Al Al Al Al Al Al Al Al Al Al Al Al Al Al Al Al Al Al Al Al Al Al Al Al Al Al Al Al Al Al Al Al Al Al Al Al Al Al Al Al Al Al Al Al", "substrate_atoms": 72, "positions_from_the_learned_potential_A": [[-7.41, 3.12, 7.07], [-5.56, 1.95, 7.78], [-5.56, 4.34, 7.72], [-7.41, 0.68, 8.43], [-5.56, 3.18, 9.81], [-5.56, 0.74, 9.96], [-7.41, 4.12, 11.13], [-7.41, 1.69, 11.27], [-5.56, 4.17, 12.57], [-7.41, 2.94, 13.37], [-7.41, 0.51, 13.37], [-5.56, 1.71, 14.16], [-7.41, 4.17, 15.46], [-7.41, 1.73, 15.6], [-5.56, 0.25, 16.82], [-5.56, 2.67, 16.97], [-7.4, 0.28, 18.26], [-5.56, 3.91, 19.06], [-5.56, 1.47, 19.07], [-7.41, 2.69, 19.75], [-5.61, 0.32, 21.17], [-5.59, 2.68, 21.33], [-7.48, 1.09, 22.75], [-7.45, 3.57, 22.44], [-3.71, 3.12, 7.07], [-1.86, 1.95, 7.78], [-1.86, 4.34, 7.72], [-3.71, 0.68, 8.43], [-1.85, 3.18, 9.81], [-1.85, 0.74, 9.96], [-3.7, 4.12, 11.13], [-3.71, 1.69, 11.27], [-1.85, 4.17, 12.57], [-3.7, 2.94, 13.37], [-3.7, 0.51, 13.37], [-1.85, 1.71, 14.16], [-3.7, 4.17, 15.46], [-3.7, 1.73, 15.6], [-1.85, 0.25, 16.82], [-1.85, 2.67, 16.97], [-3.7, 0.28, 18.28], [-1.85, 3.91, 19.07], [-1.85, 1.47, 19.07], [-3.7, 2.66, 19.81], [-1.79, 0.32, 21.18], [-1.82, 2.68, 21.33], [-3.7, 1.22, 22.47], [-3.7, 3.7, 22.39], [-0.0, 3.12, 7.07], [-9.26, 1.95, 7.78], [-9.26, 4.34, 7.72], [-0.0, 0.68, 8.43], [-9.26, 3.18, 9.81], [-9.26, 0.74, 9.96], [-0.0, 4.12, 11.13], [-0.0, 1.69, 11.27], [-9.26, 4.17, 12.57], [0.0, 2.94, 13.37], [0.0, 0.51, 13.37], [-9.26, 1.71, 14.16], [0.0, 4.17, 15.46], [0.0, 1.73, 15.6], [-9.26, 0.25, 16.82], [-9.26, 2.67, 16.97], [-0.0, 0.28, 18.26], [-9.26, 3.92, 19.06], [-9.26, 1.47, 19.05], [-11.11, 2.69, 19.75], [-9.26, 0.32, 21.16], [-9.26, 2.66, 21.26], [-11.04, 1.09, 22.75], [-11.06, 3.56, 22.44], [-2.32, 0.84, 36.13], [-0.93, 1.66, 33.8], [-0.93, 0.05, 31.49], [-2.32, 0.86, 29.18], [-0.98, 1.68, 26.88], [-0.9, 4.8, 24.65], [-5.1, 0.84, 36.13], [-3.71, 1.66, 33.8], [-3.71, 0.05, 31.49], [-5.1, 0.86, 29.18], [-3.7, 1.71, 26.86], [-3.7, 0.16, 24.63], [-3.71, 3.27, 36.13], [-2.32, 4.09, 33.8], [-2.32, 2.48, 31.49], [-3.71, 3.29, 29.18], [-2.34, 4.08, 26.84], [-2.01, 2.26, 23.86], [-7.88, 0.84, 36.13], [-6.48, 1.66, 33.8], [-6.49, 0.05, 31.49], [-7.87, 0.86, 29.18], [-6.43, 1.68, 26.88], [-6.51, 4.8, 24.65], [-6.49, 3.27, 36.13], [-5.09, 4.09, 33.8], [-5.1, 2.48, 31.49], [-6.49, 3.29, 29.18], [-5.07, 4.09, 26.84], [-5.39, 2.27, 23.86], [-10.65, 0.84, 36.13], [-9.26, 1.66, 33.8], [-9.26, 0.05, 31.49], [-10.65, 0.86, 29.18], [-9.26, 1.64, 26.94], [-9.26, 0.09, 24.27], [-9.27, 3.27, 36.13], [-7.87, 4.09, 33.8], [-7.87, 2.48, 31.49], [-9.26, 3.29, 29.18], [-7.88, 4.11, 26.89], [-7.92, 2.41, 24.76], [-0.93, 3.27, 36.13], [-10.65, 4.09, 33.8], [-10.65, 2.48, 31.49], [-0.93, 3.29, 29.18], [-10.64, 4.11, 26.88], [-10.59, 2.41, 24.76]], "relaxed_positions_A": [[-7.41, 3.12, 7.07], [-5.56, 1.95, 7.78], [-5.56, 4.34, 7.72], [-7.41, 0.68, 8.43], [-5.56, 3.18, 9.81], [-5.56, 0.74, 9.96], [-7.41, 4.12, 11.13], [-7.41, 1.69, 11.27], [-5.56, 4.17, 12.57], [-7.41, 2.94, 13.37], [-7.41, 0.51, 13.37], [-5.56, 1.71, 14.16], [-7.41, 4.17, 15.46], [-7.41, 1.73, 15.6], [-5.56, 0.25, 16.82], [-5.56, 2.67, 16.97], [-7.41, 0.27, 18.25], [-5.56, 3.9, 19.08], [-5.56, 1.46, 19.07], [-7.41, 2.67, 19.76], [-5.62, 0.32, 21.18], [-5.58, 2.67, 21.33], [-7.46, 1.09, 22.75], [-7.45, 3.56, 22.46], [-3.71, 3.12, 7.07], [-1.86, 1.95, 7.78], [-1.86, 4.34, 7.72], [-3.71, 0.68, 8.43], [-1.85, 3.18, 9.81], [-1.85, 0.74, 9.96], [-3.7, 4.12, 11.13], [-3.71, 1.69, 11.27], [-1.85, 4.17, 12.57], [-3.7, 2.94, 13.37], [-3.7, 0.51, 13.37], [-1.85, 1.71, 14.16], [-3.7, 4.17, 15.46], [-3.7, 1.73, 15.6], [-1.85, 0.25, 16.82], [-1.85, 2.67, 16.97], [-3.7, 0.27, 18.26], [-1.85, 3.9, 19.08], [-1.85, 1.46, 19.07], [-3.7, 2.65, 19.8], [-1.79, 0.32, 21.18], [-1.83, 2.67, 21.33], [-3.7, 1.21, 22.47], [-3.7, 3.7, 22.41], [-0.0, 3.12, 7.07], [-9.26, 1.95, 7.78], [-9.26, 4.34, 7.72], [-0.0, 0.68, 8.43], [-9.26, 3.18, 9.81], [-9.26, 0.74, 9.96], [-0.0, 4.12, 11.13], [-0.0, 1.69, 11.27], [-9.26, 4.17, 12.57], [0.0, 2.94, 13.37], [0.0, 0.51, 13.37], [-9.26, 1.71, 14.16], [0.0, 4.17, 15.46], [0.0, 1.73, 15.6], [-9.26, 0.25, 16.82], [-9.26, 2.67, 16.97], [-0.0, 0.27, 18.25], [-9.26, 3.91, 19.08], [-9.26, 1.46, 19.06], [-11.11, 2.67, 19.76], [-9.26, 0.32, 21.18], [-9.26, 2.66, 21.27], [-11.06, 1.09, 22.75], [-11.07, 3.56, 22.46], [-2.32, 0.8, 36.21], [-0.92, 1.62, 33.88], [-0.93, 0.01, 31.57], [-2.32, 0.82, 29.26], [-0.98, 1.67, 26.93], [-0.91, 4.8, 24.68], [-5.1, 0.8, 36.21], [-3.7, 1.62, 33.88], [-3.7, 0.01, 31.57], [-5.09, 0.82, 29.26], [-3.7, 1.69, 26.89], [-3.7, 0.12, 24.64], [-3.71, 3.23, 36.21], [-2.31, 4.05, 33.88], [-2.32, 2.44, 31.57], [-3.7, 3.25, 29.26], [-2.35, 4.08, 26.9], [-2.03, 2.26, 23.89], [-7.87, 0.8, 36.21], [-6.48, 1.62, 33.88], [-6.48, 0.01, 31.57], [-7.87, 0.82, 29.26], [-6.43, 1.67, 26.93], [-6.5, 4.8, 24.68], [-6.48, 3.23, 36.21], [-5.09, 4.05, 33.88], [-5.09, 2.44, 31.57], [-6.48, 3.25, 29.26], [-5.06, 4.08, 26.9], [-5.38, 2.26, 23.89], [-10.65, 0.8, 36.21], [-9.26, 1.62, 33.88], [-9.26, 0.01, 31.57], [-10.65, 0.82, 29.26], [-9.26, 1.62, 26.99], [-9.26, 0.09, 24.3], [-9.26, 3.23, 36.21], [-7.87, 4.05, 33.88], [-7.87, 2.44, 31.57], [-9.26, 3.25, 29.26], [-7.87, 4.11, 26.93], [-7.92, 2.4, 24.79], [-0.93, 3.23, 36.21], [-10.65, 4.05, 33.88], [-10.65, 2.44, 31.57], [-0.93, 3.25, 29.26], [-10.65, 4.11, 26.93], [-10.6, 2.4, 24.79]], "largest_force_eV_per_A": 0.011}, "run_times": ["structure search with the learned potential PET-MAD and D3 (120 atoms): 233 s on 16 vCPUs (AMD EPYC).", "r²SCAN+rVV10 relaxation of a slab in our DFT code, 5 runs (48 to 120 atoms): 15 to 317 s each on 16 vCPUs (AMD EPYC).", "r²SCAN+rVV10 single point of a slab in our DFT code, 5 runs (48 to 120 atoms): 24 to 943 s each on 16 vCPUs (AMD EPYC, Intel Xeon)."]}